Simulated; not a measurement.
{"formula": "LaIrIn", "space_group": "Pnma", "property": "Mössbauer parameters", "of": {"nucleus": "193Ir"}, "method": {"name": "r²SCAN", "program": "dft", "known_error": "These runs use's own PAW data, which differ from the ground state's."}, "notes": ["Spin–orbit coupling is left out, which can move the gradients at and beside Ir and In. In our tests it moved some heavy elements' by next to nothing, and Bi's in Bi₂Se₃ by over half."], "values": {"sites": {"Ir": {"isomer_shift_mm_per_s": 1.01, "quadrupole_splitting_mm_per_s": 4.35, "Vzz_1e21_V_per_m2": 26.8, "asymmetry": 0.56, "Vzz_axis": "at 78° to its shortest bond (to In)"}}}, "structure": {"cell": {"a": 7.317, "b": 4.422, "c": 8.59}, "sites": [["La", "4c", 0.039, 0.25, 0.1779], ["Ir", "4c", 0.2549, 0.25, 0.8746], ["In", "4c", 0.1378, 0.25, 0.5614]], "relaxed_in": "r²SCAN", "starting_structure": "a calculated one from the Alexandria database"}, "ground_state": {"method": "r²SCAN", "program": "dft", "energy_above_hull_meV_per_atom": 0, "magnetic_order": "none"}, "notes_on_the_results": {"notes": ["The parameters are for atoms at rest. Velocities are for the γ ray of 73 keV. The splitting has the sign of eQVzz, for the ground level's tabulated quadrupole moment Q of +751 mb (Stone, IAEA, INDC(NDS)-0833, 2021).", "By Löwdin's projections in the DFT code, Ir's d orbitals hold 8.18 electrons, and dxy + dx²−y² − (dxz + dyz)/2 − dz² is −0.03, with z along the axis of Vzz. These counts move charge from anions to cations, so they compare only between sites with like neighbours, and to about 0.03 electron. A positive imbalance makes Vzz more positive, but uneven p orbitals, which aren't counted, often outweigh it.", "The isomer shift is against Ir metal, from the density at the nucleus by a straight line that is fitted to the measured shifts of 7 sites. So few sites make the known error itself unsure, and five of them are complex ions, which we calculated in salts of our own choice."]}, "run_times": {"this_property": ["r²SCAN single point with electric field gradients (12 atoms, 672 k-points): 2.5 min on 4 vCPUs (Intel Xeon).", "r²SCAN single point with electric field gradients on a coarser k-mesh as a check (12 atoms, 320 k-points): 80 s on 4 vCPUs (Intel Xeon).", "r²SCAN single point (12 atoms, 320 k-points): 13 s on 16 vCPUs (AMD EPYC).", "Together these used 19 vCPU-minutes."]}}